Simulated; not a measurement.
{"formula": "K2NpTaO6", "space_group": "Fm-3m", "property": "magnetic ordering temperature, exchange couplings and magnons", "method": {"name": "r²SCAN+U (U = 1 eV on Np) fit to collinear orders' energies, with a classical Monte Carlo", "program": "The DFT code and UppASD 6.0.2", "known_error": "Our tests had too few crystals with such spins to give its error."}, "notes": ["The couplings are from the energies of collinear orders, with the relaxed crystal held. 10 runs were made, in cells of up to 40 atoms. The k-meshes have 16 to 36 points. The order's distortion, which is averaged out of the structure, is left out of these runs too. It lowers the calculated order, so the model can understate that order's stability and its ordering temperature.", "The Curie–Weiss temperature is much rougher than an ordering temperature, and can have the wrong sign where couplings compete.", "With the same couplings, quantum spins S would have mean-field and Curie–Weiss temperatures (S + 1)/S times as large as these classical ones.", "With a U the couplings and magnons may still be too strong. Classical spins order too low, which can hide that in the temperature.", "The remaining notes are on the crystal's structure and ground state.", "The ground state's moments on neptunium are the spins alone, without the orbital moments that spin–orbit coupling brings. The real moments on neptunium, and their order, may be quite different, or they may vanish.", "With spin–orbit coupling a gap in r²SCAN+U is usually too narrow, so it needn't be nearer the real one than the gap without.", "r²SCAN+U can choose the wrong magnetic order, or give one to a crystal that really has none."], "caution": "Some of these results are doubtful; see the notes after them.", "values": {"neel_temperature_K": null}, "structure": {"cell": {"a": 8.279}, "sites": [["K", "8c", 0.25, 0.25, 0.25], ["Np", "4a", 0, 0, 0], ["Ta", "4b", 0.5, 0.5, 0.5], ["O", "24e", 0.2593, 0, 0]], "relaxed_in": "r²SCAN+U (U = 1 eV on Np)", "starting_structure": "a calculated one from the Alexandria database"}, "ground_state": {"method": "r²SCAN+U", "program": "dft", "energy_above_hull_meV_per_atom": 35, "magnetic_order": "antiferromagnetic"}, "notes_on_the_results": {"notes": ["The fit is too poor for any of the figures below to be given as a value. Such a misfit comes from couplings of more than two spins, from orbitals that are filled differently in different orders, or from longer couplings than could be fitted.", "They are fitted to E = −Σ J e·e over pairs of unit vectors, so a positive J favours parallel spins. There are 2 couplings, out to 8.3 Å, which take in those of longer bonds. Of the couplings, 1 is too small to tell from none, and taken as none. The fit misses the energies by 0.27 meV per spin, where those energies span 3.3 meV per spin. The spins are Np 2.0 μB, by the orders' net moments. Spin–orbit coupling is left out, and the functional describes the f moments of Np badly, so what follows may be far from the truth.", "The chief couplings in meV, each with the first atom's number of such neighbours and how their spins lie: Np–Np −0.47 (6 at 8.28 Å, opposed).", "All of one atom's couplings add up to: Np +2.82 meV. In such a sum each counts as positive where it favours this order. In the model, parallel spins lie 2.8 meV per spin above this order, with the structure held.", "In the model this order is stable against every small turn, so no spiral, canting or other order lies lower.", "In a classical Monte Carlo (UppASD) it orders at 8.0 K, against 11 K in mean field. The order's stiffness depends on distant couplings, which stand in for all longer ones, so the Monte Carlo's figure is rough. The Curie–Weiss temperature is −11 K for these classical spins.", "Magnons, by UppASD's linear spin-wave theory without anisotropy: their band is 2.8 meV wide, and long waves travel at 2.0 km/s. But the long waves depend too much on distant couplings for that to be given as a value.", "The remaining notes are on the crystal's structure and ground state.", "An order of the f orbitals strains the crystal by up to 0.5%, which is averaged out in the structure that is given."]}, "run_times": {"this_property": ["r²SCAN+U single point, 6 runs (spin-polarised): from 53 s (20 atoms, 32 k-points) to 3.2 min (40 atoms, 16 k-points) on 4 vCPUs (Intel Xeon), summing to 10 min.", "r²SCAN+U single point, 4 runs (40 atoms, 16 k-points, spin-polarised): 16 to 53 s each on 16 vCPUs, summing to 2.8 min.", "UppASD, classical Heisenberg Monte Carlo temperature scan with the model's ground state and spin waves (2 spins and 6 couplings per cell, supercells of some thousands of spins): 18 s on 16 vCPUs (AMD EPYC).", "Together these used 89 vCPU-minutes."]}}